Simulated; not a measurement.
{"formula": "Nb2V2C3", "space_group": "C2/m", "property": "shifts of the vibrations at Γ with pressure", "method": {"name": "harmonic modes at Γ, from force constants by perturbation theory in r²SCAN, in cells with 2% less and more volume, with the shape and atoms relaxed", "program": "The DFT code, with our own scripts for the modes and their slopes", "known_error": "In our only test on a metal, Sb, the slope was nearly twice the measured one, while in 14 insulators without moments, half of 62 measured slopes, all under 10 cm⁻¹ per GPa, were met within 0.4."}, "notes": ["A Grüneisen parameter is −d ln ν/d ln V, and a slope is that times the frequency over the bulk modulus, both at zero pressure and 0 K.", "In our tests on 20 non-magnetic metals in r²SCAN, 1.5 times the k-points along each axis changed the highest line's Grüneisen parameter by 3% or less in 18, and by 10 and 14% in the other two.", "In our tests, two codes' Grüneisen parameters differed by up to 0.15 for lines above 170 cm⁻¹, and mostly by up to 0.4 for those from 90 to 150, and none under 90 was compared.", "The cell's angles change too, so the axes' changes needn't add up to the volume's.", "The k-points can move a metal's low modes far: in our tests a denser mesh raised one by half in one metal, and made a large imaginary one real in another."], "caution": "Some of these results are doubtful; see the notes after them.", "structure": {"cell": {"a": 10.388, "b": 3.073, "c": 5.219, "beta": 106.64}, "sites": [["Nb", "4i", 0.3832, 0, 0.1432], ["V", "4i", 0.1475, 0, 0.3489], ["C", "2a", 0, 0, 0], ["C", "4i", 0.2477, 0, 0.7442]], "relaxed_in": "r²SCAN", "starting_structure": "a calculated one from the Alexandria database"}, "values": {"highest_mode_slope_cm-1_per_GPa": 4.2, "highest_mode_gruneisen_parameter": 1.4, "least_gruneisen_parameter_of_modes_from_50_cm-1": 0.63, "modes": [{"frequency_cm-1": 184, "symmetry": "Bg", "allowed_in": "Raman", "gruneisen_parameter": 1.71, "slope_cm-1_per_GPa": 1.3, "kinetic_energy_and_motion": "Nb 99%"}, {"frequency_cm-1": 186, "symmetry": "Ag", "allowed_in": "Raman", "gruneisen_parameter": 0.93, "slope_cm-1_per_GPa": 0.7, "kinetic_energy_and_motion": "Nb 90%"}, {"frequency_cm-1": 221, "symmetry": "Au", "allowed_in": "infrared", "gruneisen_parameter": 1.72, "slope_cm-1_per_GPa": 1.6, "kinetic_energy_and_motion": "V 62%, Nb 37%"}, {"frequency_cm-1": 221, "symmetry": "Ag", "allowed_in": "Raman", "gruneisen_parameter": 0.94, "slope_cm-1_per_GPa": 0.9, "kinetic_energy_and_motion": "Nb 69%, V 29%"}, {"frequency_cm-1": 246, "symmetry": "Bu", "allowed_in": "infrared", "gruneisen_parameter": 1.46, "slope_cm-1_per_GPa": 1.5, "kinetic_energy_and_motion": "V 54%, Nb 39%"}, {"frequency_cm-1": 276, "symmetry": "Bg", "allowed_in": "Raman", "gruneisen_parameter": 0.63, "slope_cm-1_per_GPa": 0.7, "kinetic_energy_and_motion": "V 96%"}, {"frequency_cm-1": 279, "symmetry": "Ag", "allowed_in": "Raman", "gruneisen_parameter": 0.96, "slope_cm-1_per_GPa": 1.1, "kinetic_energy_and_motion": "V 62%, Nb 33%"}, {"frequency_cm-1": 319, "symmetry": "Bu", "allowed_in": "infrared", "gruneisen_parameter": 1.18, "slope_cm-1_per_GPa": 1.6, "kinetic_energy_and_motion": "V 57%, Nb 39%"}, {"frequency_cm-1": 368, "symmetry": "Ag", "allowed_in": "Raman", "gruneisen_parameter": 1.76, "slope_cm-1_per_GPa": 2.8, "kinetic_energy_and_motion": "V 91%"}, {"frequency_cm-1": 594, "symmetry": "Au", "allowed_in": "infrared", "gruneisen_parameter": 1.08, "slope_cm-1_per_GPa": 2.7, "kinetic_energy_and_motion": "C 91%; stretches Nb–C"}, {"frequency_cm-1": 595, "symmetry": "Bu", "allowed_in": "infrared", "gruneisen_parameter": 1.6, "slope_cm-1_per_GPa": 4.0, "kinetic_energy_and_motion": "C 92%; stretches Nb–C"}, {"frequency_cm-1": 613, "symmetry": "Bg", "allowed_in": "Raman", "gruneisen_parameter": 1.21, "slope_cm-1_per_GPa": 3.1, "kinetic_energy_and_motion": "C 96%; stretches V–C and Nb–C"}, {"frequency_cm-1": 621, "symmetry": "Ag", "allowed_in": "Raman", "gruneisen_parameter": 1.2, "slope_cm-1_per_GPa": 3.2, "kinetic_energy_and_motion": "C 93%; stretches Nb–C and V–C"}, {"frequency_cm-1": 640, "symmetry": "Bu", "allowed_in": "infrared", "gruneisen_parameter": 1.4, "slope_cm-1_per_GPa": 3.8, "kinetic_energy_and_motion": "C 85%; stretches V–C and Nb–C"}, {"frequency_cm-1": 642, "symmetry": "Au", "allowed_in": "infrared", "gruneisen_parameter": 1.13, "slope_cm-1_per_GPa": 3.1, "kinetic_energy_and_motion": "C 97%; stretches Nb–C and V–C"}, {"frequency_cm-1": 667, "symmetry": "Bu", "allowed_in": "infrared", "gruneisen_parameter": 1.09, "slope_cm-1_per_GPa": 3.1, "kinetic_energy_and_motion": "C 92%; stretches V–C and Nb–C"}, {"frequency_cm-1": 687, "symmetry": "Ag", "allowed_in": "Raman", "gruneisen_parameter": 1.25, "slope_cm-1_per_GPa": 3.6, "kinetic_energy_and_motion": "C 97%; stretches V–C and Nb–C"}, {"frequency_cm-1": 711, "symmetry": "Bu", "allowed_in": "infrared", "gruneisen_parameter": 1.4, "slope_cm-1_per_GPa": 4.2, "kinetic_energy_and_motion": "C 98%; stretches V–C and Nb–C"}], "bulk_modulus_GPa": 235, "percent_change_of_axes_for_1_percent_of_volume": {"a": 0.29, "b": 0.33, "c": 0.38}}, "ground_state": {"method": "r²SCAN", "program": "dft", "energy_above_hull_meV_per_atom": 6, "magnetic_order": "none"}, "notes_on_the_results": {"notes": ["If it's really a metal, free electrons largely hide the infrared lines.", "A separate calculation of its harmonic spectrum, by frozen waves, found no imaginary mode at its own wavevectors."]}, "run_times": {"this_property": ["r²SCAN relaxation in a fixed cell, 7 runs (7 atoms, 1,152 k-points): from 9 s (3 steps) to 29 s (4 steps) on 16 vCPUs, summing to 2.1 min.", "r²SCAN DFPT Γ-point phonons with their ground state, 3 runs (7 atoms, 1,152 k-points): 15 to 16 min each on 16 vCPUs (Intel Xeon), summing to 46 min.", "Together these used 13 vCPU-hours."]}}